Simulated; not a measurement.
{"formula": "PdTiO4", "space_group": "I4_1md", "property": "point defect", "of": {"defect": "Ni on Ti's site"}, "method": {"name": "HSE06 supercell at one k-point, with the atoms held where r²SCAN left them after a search in PBEsol, and corrected for its size", "program": "VASP 6.6.1, with our DFT code for the band gap and the permittivities, and pydefect 0.10.1 for the correction", "known_error": "Twelve levels of V to Ni in five semiconductors, none an oxide or halide, lay 0.2 eV too near the valence band on average and up to 0.75."}, "notes": ["Charges from 0 to −4 were calculated, in a supercell of 96 atoms whose images lie 11.0 Å apart. There, at one mean-value k-point, away from Γ, VASP relaxed 27 defect structures with PBEsol, and then, with r²SCAN, the best at each charge that the defect held. A relaxation stops, often at its first step in the second functional, once it is predicted to gain under 4 meV more in the first or 8 meV in the second, and that gain is counted. One that runs out of steps may have up to 50 meV left. The size correction (after Kumagai and Oba) uses a static permittivity of 30 to 51 by axis.", "VASP then ran HSE06 on four of the defect's structures and on the perfect cell, with the atoms held. Those are the states that were stable in r²SCAN or might become so, with any other spin that lay lowest in PBEsol but that neither of the two could hold, and the hybrid hasn't tested any other charge. The valence-band top is the perfect cell's highest level, moved by r²SCAN's step from its k-point to the true top, and the gap of 2.2 eV is HSE06's by our DFT code.", "Only the nearest neighbours are listed, so longer bonds may be left out."], "caution": "Some of these results are doubtful; see the notes after them.", "structure": {"cell": {"a": 6.477, "c": 6.044}, "sites": [["Pd", "4a", 0, 0, 0], ["Ti", "4a", 0, 0, 0.4919], ["O", "8b", 0, 0.305, 0.5038], ["O", "8b", 0, 0.306, 0.99]], "relaxed_in": "r²SCAN", "starting_structure": "a calculated one from the Alexandria database"}, "values": {"host_band_gap_eV": 2.16, "stable_charges": [0, -1, -2], "further_charges_may_be_stable": true, "transition_levels": [{"charges": "0/-1", "above_valence_band_eV": 0.74, "below_conduction_band_eV": 1.41}, {"charges": "-1/-2", "above_valence_band_eV": 1.09, "below_conduction_band_eV": 1.07}]}, "ground_state": {"method": "r²SCAN", "program": "our DFT code", "energy_above_hull_meV_per_atom": 27, "magnetic_order": "none"}, "notes_on_the_results": {"notes": ["As the Fermi level rises through the gap, the defect's charge goes from 0 to −1, then −2. (0/−1) lies 0.74 eV above the valence-band top and 1.41 eV below the conduction-band bottom. (−1/−2) lies 1.09 eV above the valence-band top and 1.07 eV below the conduction-band bottom. No positive state was found to be stable in the gap.", "Counting from the valence-band top, the study from r²SCAN's energies, in the same gap, has (0/−1) at 1.26 eV; (−1/−2) at 1.42 eV.", "At a charge of −2, with two unpaired electrons and 74% of the atoms' spin on one Ni, it has 6 O at 1.96 Å, where Ti had 6 O at 1.91 to 1.98 Å. At a charge of −1, with one unpaired electron and 73% of the atoms' spin on one Ni, it has 6 O at 1.89 to 1.97 Å, where Ti had 6 O at 1.91 to 1.98 Å. At a charge of 0, it has 6 O at 1.87 to 1.92 Å, where Ti had 6 O at 1.91 to 1.98 Å.", "In HSE06 some of the charge is in a band at a charge of −4, so that state is left out.", "At a charge of −1, HSE06 leaves a force of 0.9 eV/Å, net of any in the perfect cell, on an atom, so that state might gain up to some tenths of an eV by relaxing.", "Where Ni has a partly filled d or f shell, its levels are less sure, since its structures and spins come from semilocal functionals, and a hybrid too can misplace such a shell. No run was made at a positive charge, since the search stops where PBEsol shows no level of the defect's own for more holes, so such a state isn't ruled out.", "In r²SCAN another spin lay about as low at a charge of −1. The hybrid may not have been run with that spin, so such a charge may be more stable than it seems here.", "The remaining notes are on the crystal's structure and ground state.", "In our tests on compounds of Rh, Ir, Pd, Pt or Au with oxygen or a halogen, so narrow a gap in r²SCAN was typically 45 to 65% narrower than HSE06's, which may itself be too wide."]}, "run_times": {"this_property": ["Our DFT code, r²SCAN single point (12 atoms, 72 k-points): 9 s on 4 vCPUs (Intel Xeon).", "Our DFT code, HSE06 single point with band energies (12 atoms, 5×5×5 k-mesh, bands at 5 k-points): 54 s on 16 vCPUs (Intel Xeon).", "Our DFT code, r²SCAN single point with band energies (12 atoms, 192 k-points, bands at 4 k-points): 11 s on 4 vCPUs (Intel Xeon).", "Our DFT code, r²SCAN DFPT Γ-point phonons, permittivity and Born charges with their ground state (12 atoms, 192 k-points, further k-points of its own for the field's response): 56 s on 16 vCPUs (Intel Xeon).", "pydefect, finite-size charge corrections, 30 runs: 2 to 4 s each on 4 vCPUs, summing to 67 s.", "Its runs, timed or not, include those on the perfect crystal, and the semilocal search for the defect's structures."]}}